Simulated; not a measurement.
{"formula": "Sr2RhCu3As4", "space_group": "P-4m2", "property": "orbital make-up of the electronic states", "method": {"name": "r²SCAN, with Löwdin's projections of the states", "program": "our DFT code", "known_error": "In our tests on 61 crystals, our DFT code and VASP agreed within 0.05 eV on a centre and 1 point on a share nine times in ten, but another choice of orbitals often changes a share by 10 to 60% of itself, and typically moves a centre by 0.1 eV, or by 0.3 for an early metal's d and 0.7 for a metal's p."}, "notes": ["Our DFT code projects the states on free atoms' orbitals, made orthogonal by Löwdin's method, and our own script averages over energy, so counts and shares are approximate.", "A shell's centre is the mean energy of the middle 80% of its filled states, over all its element's atoms, and its marks are the means around their 10% and 90% points. Its count includes its share of the bonds, so a formally empty shell has one too.", "Energies are from the Fermi level, and states are counted down to −12 eV, or −17 for As 4s and As 4p. A shell may have gaps between its marks, so its centre is a mean and needn't be a level. Weight in a distant band can pull a mark far out, and the centre too.", "Densities of states are of both spins, and are converged to about 5%, except beside narrow peaks and in dips. Those at the Fermi level are averaged over about 0.1 eV, so beside a steep edge they take in its tail.", "The rest of the states lies in shells that aren't named, such as most elements' outer s, or in no orbital, as between the atoms. Most metals' empty p shells aren't projected on, so their neighbours' counts and shares take in part of that weight.", "The empty d shell of Sr is projected on for the shares, and not for the counts.", "The d shell of Sr is wide enough to take in part of the neighbours' states, so its weight at the Fermi level can be too high."], "structure": {"cell": {"a": 4.366, "c": 9.809}, "sites": [["Sr", "2g", 0, 0.5, 0.2512], ["Rh", "1a", 0, 0, 0], ["Cu", "1b", 0.5, 0.5, 0], ["Cu", "2g", 0, 0.5, 0.6216], ["As", "1c", 0.5, 0.5, 0.5], ["As", "1d", 0, 0, 0.5], ["As", "2g", 0, 0.5, 0.8738]], "relaxed_in": "r²SCAN", "starting_structure": "a calculated one from the Alexandria database"}, "values": {"filled_shells": {"Rh 4d": {"electrons_per_atom": 8.5, "centre_eV": -2.4, "lower_mark_eV": -4.6, "upper_mark_eV": -0.6}, "Cu 3d": {"electrons_per_atom": 9.7, "centre_eV": -3.4, "lower_mark_eV": -4.5, "upper_mark_eV": -2.2}, "As 4s": {"electrons_per_atom": 1.7, "centre_eV": -11.41, "lower_mark_eV": -12.7, "upper_mark_eV": -5.7}, "As 4p": {"electrons_per_atom": 4.1, "centre_eV": -3.68, "lower_mark_eV": -5.9, "upper_mark_eV": -0.8}}, "states_at_the_fermi_level_per_eV_per_atom": 0.37, "mean_states_per_eV_per_atom_in_ranges_from_the_fermi_level": {"−1.5 to 0 eV": 0.49, "−0.3 to 0 eV": 0.49, "0 to 0.3 eV": 0.37, "0 to 1.5 eV": 0.29}, "shares_at_the_fermi_level_percent": {"As 4p": 39, "Rh 4d": 25, "Sr 4d": 14, "Cu 3d": 10, "As 4s": 4, "the rest": 8}, "states_at_the_fermi_level_per_eV_per_atom_of_its_element": {"Sr 4d": 0.26, "Rh 4d": 0.92, "Cu 3d": 0.13, "As 4s": 0.036, "As 4p": 0.35}}, "ground_state": {"method": "r²SCAN", "program": "our DFT code", "energy_above_hull_meV_per_atom": 115, "magnetic_order": "none"}, "notes_on_the_results": {"notes": ["Within 1.5 eV of the Fermi level the density of states, per eV and atom and averaged over about 0.1 eV, is highest (0.59) at −0.95 eV. Within 1.5 eV of the Fermi level it is lowest (0.13) at the upper end of that range."]}, "run_times": {"this_property": ["Our DFT code, r²SCAN single point with density of states, 2 runs (10 atoms, 256 k-points, 1,575-point k-mesh for the density of states): 28 to 54 s each on 16 vCPUs.", "Of these, the runs added for the analysis of the shells (methods run: r²SCAN) used 7.5 vCPU-minutes.", "Of these, the runs added for the analysis of the Fermi level (methods run: r²SCAN) used 14 vCPU-minutes.", "A calculation may also rest on runs that weren't added for it."]}}